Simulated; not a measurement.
{"formula": "BeAl2O4", "space_group": "Pnma", "property": "the elastic constants, and the bulk, shear and Young's moduli", "method": {"name": "small strains, starting from the crystal as relaxed in AM05", "program": "VASP 6.6.1", "run_in": "AM05", "as_run": ["VASP strained the relaxed crystal, in AM05."], "in_general": "The cell is strained slightly along each independent direction, its atoms are relaxed, and the elastic constants are read from the stresses, in the ground state's own method and magnetic order. The moduli are Hill's means for a dense polycrystal at 0 K. They say how a perfect crystal gives at first, and nothing of when it yields or breaks. Our DFT code, VASP or ABINIT gives the forces and stresses, and our own scripts fit the constants to them. Outside our DFT code they also relax the atoms, and they correct VASP's stress for its cutoff."}, "notes": ["VASP strained the relaxed crystal, in AM05."], "values": {"bulk_modulus_in_GPa": 222, "shear_modulus_in_GPa": 152, "Young's_modulus_in_GPa": 371}, "structure": {"cell": {"a": 9.432, "b": 5.49, "c": 4.438}, "sites": [["Be", "4c", 0.0924, 0.25, 0.4326], ["Al", "4a", 0, 0, 0], ["Al", "4c", 0.2724, 0.25, 0.995], ["O", "4c", 0.0904, 0.25, 0.7869], ["O", "4c", 0.4333, 0.25, 0.2407], ["O", "8d", 0.1634, 0.0158, 0.2565]], "relaxed_in": "AM05", "starting_structure": "a measured one from the Crystallography Open Database"}, "notes_on_the_results": {"notes": ["Elastic constants in GPa (atoms relaxed under strains of about 1%, x along a and y in the plane of a and b): C₁₁ = 415, C₁₂ = 119, C₁₃ = 105, C₂₂ = 439, C₂₃ = 99.5, C₃₃ = 496, C₄₄ = 138, C₅₅ = 145, C₆₆ = 139.", "A polycrystal, by Hill's mean: bulk modulus 222 GPa, shear modulus 152 GPa, Young's modulus 371 GPa, Poisson's ratio 0.22."]}, "run_times": {"this_calculation": ["The learned potential PET-OMat, finite-difference Hessian to precondition DFT's relaxation, 6 runs (28 atoms): 10 to 11 s each on 4 vCPUs (AMD EPYC), summing to 64 s.", "VASP, AM05 relaxation in a fixed cell for the elastic constants, 6 runs (28 atoms, 80 k-points, 3 steps): 2.4 to 3.3 min each on 32 vCPUs, summing to 18 min.", "Together these used 9.5 vCPU-hours."]}}